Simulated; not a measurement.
{"material": "amorphous Al₁O₀.₆N₀.₆ on monolayer MoS₂", "family": "amorphous insulators on monolayer channels", "design": {"channel": "MoS2", "host": "Al", "guest": "Al", "share": 0.1, "nitrogen": 0.5}, "what": "one periodic stack of amorphous Al₁O₀.₆N₀.₆ and monolayer MoS₂, with two interfaces", "formula": "Al69Mo12H8N43O43S24", "method": "A stack is periodic, with one perfect trigonal prismatic sheet of 12 formula units between the two faces of a film of the insulator. The film was melted and quenched alone by the learned potential PET-MAD, with every mass set to 25 u, and four hydrogens on each face, which extra anions balance (two H₂O in an oxide). Restraints kept it within 21 Å, the anions apart, and each hydrogen on an anion near its face. That potential, with D3's dispersion, laid the sheet on the film and set the stack's height. Then r²SCAN+rVV10 relaxed its atoms for up to about eight steps at Γ, and r²SCAN at one other k-point lined up the sheet and the film's middle by the potentials at their atoms. The insulator's edges are medians over 6 cells of the glass alone, which PET-MAD quenched and r²SCAN relaxed. They are from PBE0 with 1/ε∞ of exact exchange, in one snapshot of PET-MAD's zero-point and 300 K vibrations. The sheet is cut from the 2H crystal, as r²SCAN+rVV10 relaxes that. Its edges are the free sheet's in HSE06, each moved as spin–orbit coupling moves r²SCAN's. The code is our DFT code, but for the crystal, the spin–orbit shifts and the glass's ε∞, which are VASP's.", "check_against_measurements": {"summary": "This method failed its check, against 20 barriers for holes by photoemission on MoS₂ and WS₂ of one or more layers. A change of insulator was 1.31 eV off (root mean square), where 0.5 was allowed and predicting no change gives 1.28. The values were 1.0 eV off, and the worst, one each of TiO₂ and ZnO, 2.5 eV. Three changes of channel on silica were 0.95 eV off, against 0.57. Six conduction edges by internal photoemission were from 0.4 eV too low to 1.4 eV too high. These figures are from before hydrogen was tethered to the anions in the melt. The channel's gap, which the barrier for electrons subtracts, is unchecked, as are the density, the permittivity and the bonds.", "properties": {}}, "caveats": ["The barriers rest on the dipoles of the film's faces, which the potential and the assumed amount of hydrogen set, and the standard errors leave that out. The potential feels no long-range field, and nothing keeps a film unpolarised. So a stack's barriers are for the film's middle, between faces whose own can differ by 2 eV. An insulator that is grown on a sheet may meet it quite differently, and its screening of the sheet's gap isn't included.", "A stack has a gap if r²SCAN gives it over 0.3 eV at its one k-point. The others are averaged in, and the mean is unsound if they are the majority.", "By our own rule, a cell is partly crystallised if its cations' strongest Bragg peak is over half a perfect crystal's. Glassy ones have 0.15 to 0.4 of it, and some lie between.", "The hybrid's gaps of these glasses can miss those of real films by about 2 eV either way. Silica's is 9.9 eV against a measured 8.9 (Afanas'ev and Stesmans, 2000).", "The quick quench leaves defects in some films, such as molecules of water, or silicon with under four anions."], "against_photoemission": "This very pair wasn't compared. In the check's Al₂O₃ on monolayer MoS₂, the insulator's conduction edge over the channel's valence edge is 0.31 eV above one group's measured value, and the barrier for holes is 0.61 eV below one group's measured value. In the check's Al₂O₃ on multilayer MoS₂, the barrier for holes is within 0.1 eV of the median of 2 series of measurements (whose values span 0.0 eV). Nitrogen moves the valence edge, and this design may miss by another amount.", "this_stack": {"electron_barrier_ev": 2.292, "hole_barrier_ev": 0.323, "r2scan_gap_at_one_k_point_ev": 1.061}, "mean_of_all_stacks": {"electron_barrier_ev": 1.846, "hole_barrier_ev": 0.762, "percent_with_a_gap": 87.5}, "partly_crystallised": false, "strongest_bragg_peak_of_the_cations": 0.228, "closest_pair_across_without_hydrogen": {"atoms": "S–O", "angstrom": 3.05}, "hydrogens_on_no_anion": 0, "oxygens_with_two_or_more_hydrogens": 0, "quench_ps": 14.1, "structure_from_learned_potential": {"lattice_angstrom": [[11.0, 0.0, 0.0], [-5.5, 9.526, 0.0], [0.0, 0.0, 25.371]], "sites_fractional": [["Mo", 0.1445, 0.6505, 0.0549], ["S", 0.8129, 0.3189, 0.9947], ["S", 0.813, 0.3193, 0.1177], ["Mo", 0.3124, 0.9846, 0.056], ["S", 0.9776, 0.6524, 0.9947], ["S", 0.9792, 0.6498, 0.117], ["Mo", 0.146, 0.1529, 0.0564], ["S", 0.8147, 0.823, 0.9971], ["S", 0.8125, 0.8191, 0.1186], ["Mo", 0.3126, 0.4861, 0.0552], ["S", 0.979, 0.1519, 0.9953], ["S", 0.9808, 0.1539, 0.1183], ["Mo", 0.4793, 0.818, 0.0554], ["S", 0.1445, 0.4838, 0.994], ["S", 0.1465, 0.4865, 0.1171], ["Mo", 0.4785, 0.3192, 0.0556], ["S", 0.1447, 0.9848, 0.9961], ["S", 0.1477, 0.9875, 0.1177], ["Mo", 0.6459, 0.6529, 0.0565], ["S", 0.3119, 0.3183, 0.9941], ["S", 0.3128, 0.3213, 0.117], ["Mo", 0.8134, 0.9869, 0.0574], ["S", 0.4808, 0.6527, 0.9942], ["S", 0.4779, 0.6517, 0.117], ["Mo", 0.6471, 0.1526, 0.0561], ["S", 0.3126, 0.8185, 0.994], ["S", 0.3099, 0.8145, 0.1156], ["Mo", 0.8125, 0.4846, 0.0561], ["S", 0.4794, 0.1506, 0.9951], ["S", 0.4802, 0.1552, 0.1162], ["Mo", 0.9795, 0.8188, 0.0572], ["S", 0.646, 0.4855, 0.9955], ["S", 0.6456, 0.4853, 0.1176], ["Mo", 0.979, 0.3188, 0.0563], ["S", 0.6475, 0.986, 0.995], ["S", 0.6449, 0.9851, 0.1176], ["N", 0.427, 0.9894, 0.2158], ["N", 0.1879, 0.8501, 0.7825], ["Al", 0.8055, 0.4225, 0.4993], ["O", 0.5263, 0.2485, 0.3863], ["Al", 0.6432, 0.4377, 0.394], ["Al", 0.7716, 0.399, 0.2949], ["N", 0.6481, 0.7885, 0.372], ["Al", 0.4097, 0.9099, 0.2836], ["Al", 0.1422, 0.5827, 0.532], ["O", 0.3271, 0.0358, 0.7067], ["Al", 0.9448, 0.9689, 0.5453], ["O", 0.9474, 0.2353, 0.4719], ["Al", 0.3032, 0.1587, 0.7404], ["Al", 0.4907, 0.6279, 0.4021], ["N", 0.8786, 0.1963, 0.2535], ["Al", 0.8691, 0.6127, 0.8003], ["Al", 0.9161, 0.1695, 0.4053], ["Al", 0.9441, 0.9849, 0.7466], ["O", 0.4169, 0.6432, 0.4623], ["Al", 0.0722, 0.1559, 0.8238], ["N", 0.3668, 0.9092, 0.6143], ["Al", 0.516, 0.3782, 0.6566], ["O", 0.9781, 0.5619, 0.507], ["Al", 0.564, 0.1534, 0.857], ["Al", 0.2629, 0.6811, 0.3643], ["Al", 0.2036, 0.7436, 0.634], ["Al", 0.7612, 0.2559, 0.607], ["Al", 0.597, 0.9273, 0.3802], ["N", 0.9688, 0.502, 0.2861], ["Al", 0.8215, 0.4442, 0.6985], ["Al", 0.9386, 0.8242, 0.6315], ["N", 0.5894, 0.7808, 0.8144], ["N", 0.0764, 0.802, 0.2368], ["N", 0.7526, 0.6695, 0.638], ["Al", 0.7433, 0.6337, 0.5661], ["O", 0.6451, 0.2539, 0.2533], ["Al", 0.3888, 0.9767, 0.771], ["O", 0.9312, 0.9809, 0.6157], ["Al", 0.1535, 0.685, 0.825], ["Al", 0.1712, 0.5381, 0.7298], ["N", 0.0059, 0.7061, 0.8531], ["O", 0.0627, 0.5094, 0.7886], ["Al", 0.0161, 0.3536, 0.2878], ["O", 0.5833, 0.2928, 0.6152], ["O", 0.8835, 0.4138, 0.6387], ["Al", 0.6317, 0.4771, 0.8679], ["N", 0.4468, 0.1912, 0.7898], ["O", 0.3826, 0.3619, 0.5273], ["Al", 0.0444, 0.3966, 0.6171], ["Al", 0.4606, 0.1634, 0.2446], ["N", 0.2803, 0.6378, 0.8511], ["O", 0.2645, 0.1382, 0.6099], ["Al", 0.9426, 0.6205, 0.3468], ["N", 0.3279, 0.5505, 0.3611], ["N", 0.5229, 0.9489, 0.7287], ["N", 0.4307, 0.5006, 0.6361], ["Al", 0.8124, 0.0311, 0.641], ["O", 0.758, 0.2576, 0.3372], ["N", 0.6498, 0.447, 0.7092], ["O", 0.1841, 0.2689, 0.4299], ["O", 0.1265, 0.5867, 0.601], ["Al", 0.2708, 0.0029, 0.6406], ["Al", 0.7709, 0.6541, 0.7122], ["Al", 0.1219, 0.2848, 0.4951], ["Al", 0.2824, 0.1664, 0.5425], ["O", 0.2057, 0.6939, 0.7005], ["O", 0.2934, 0.2609, 0.3344], ["O", 0.1378, 0.4117, 0.677], ["N", 0.2343, 0.0568, 0.8696], ["N", 0.7509, 0.5168, 0.3382], ["N", 0.1782, 0.433, 0.5444], ["Al", 0.9239, 0.0666, 0.2563], ["Al", 0.3586, 0.1523, 0.3573], ["N", 0.3103, 0.5039, 0.7573], ["O", 0.7845, 0.9743, 0.5246], ["Al", 0.6756, 0.2241, 0.3984], ["O", 0.7425, 0.219, 0.8527], ["Al", 0.0023, 0.8849, 0.2772], ["O", 0.2339, 0.298, 0.8486], ["N", 0.6761, 0.4669, 0.5252], ["N", 0.5103, 0.6639, 0.2569], ["O", 0.9456, 0.0223, 0.4011], ["O", 0.5254, 0.291, 0.8872], ["Al", 0.4486, 0.8011, 0.8473], ["O", 0.0161, 0.2805, 0.8185], ["Al", 0.5689, 0.2661, 0.5458], ["N", 0.9449, 0.9548, 0.8233], ["Al", 0.5418, 0.5028, 0.4973], ["O", 0.3841, 0.0571, 0.306], ["N", 0.1047, 0.8318, 0.6475], ["N", 0.7125, 0.0869, 0.4214], ["Al", 0.5177, 0.9384, 0.6527], ["Al", 0.1098, 0.6674, 0.261], ["Al", 0.624, 0.3357, 0.7665], ["O", 0.0416, 0.8624, 0.4546], ["Al", 0.3821, 0.943, 0.5418], ["N", 0.5724, 0.6473, 0.5454], ["Al", 0.6258, 0.8612, 0.7462], ["N", 0.5899, 0.9591, 0.3059], ["N", 0.8039, 0.0172, 0.7201], ["Al", 0.0878, 0.7748, 0.7185], ["Al", 0.3786, 0.2639, 0.8453], ["Al", 0.8448, 0.8649, 0.3603], ["N", 0.7273, 0.6587, 0.8883], ["O", 0.7594, 0.6841, 0.7841], ["N", 0.1047, 0.1087, 0.5122], ["O", 0.9072, 0.2108, 0.61], ["N", 0.4517, 0.9672, 0.8433], ["Al", 0.7034, 0.1159, 0.7215], ["O", 0.5525, 0.5109, 0.4268], ["Al", 0.7106, 0.1405, 0.2824], ["O", 0.2282, 0.0349, 0.3993], ["N", 0.107, 0.68, 0.3864], ["O", 0.3594, 0.2983, 0.6987], ["Al", 0.6382, 0.8108, 0.2939], ["O", 0.7535, 0.3862, 0.4329], ["Al", 0.0888, 0.8988, 0.832], ["Al", 0.1057, 0.0613, 0.4405], ["O", 0.6715, 0.1131, 0.6509], ["O", 0.1295, 0.1246, 0.7582], ["Al", 0.3817, 0.7791, 0.4686], ["N", 0.1948, 0.3928, 0.2692], ["N", 0.922, 0.6126, 0.7317], ["N", 0.7696, 0.2909, 0.7462], ["N", 0.2822, 0.7203, 0.2899], ["Al", 0.8749, 0.3143, 0.8075], ["Al", 0.2131, 0.3546, 0.3656], ["N", 0.4091, 0.1139, 0.5217], ["Al", 0.244, 0.256, 0.2648], ["O", 0.412, 0.8373, 0.4003], ["N", 0.9784, 0.8123, 0.3448], ["Al", 0.4999, 0.5951, 0.7813], ["Al", 0.3359, 0.5725, 0.2843], ["Al", 0.0418, 0.7554, 0.5062], ["Al", 0.6153, 0.8346, 0.5492], ["Al", 0.304, 0.421, 0.6913], ["O", 0.5137, 0.8997, 0.5152], ["N", 0.8303, 0.8934, 0.2839], ["O", 0.4965, 0.4596, 0.8231], ["O", 0.0245, 0.293, 0.3565], ["Al", 0.1139, 0.8472, 0.3948], ["N", 0.7323, 0.2454, 0.5341], ["Al", 0.7595, 0.7914, 0.8377], ["O", 0.5905, 0.6941, 0.7172], ["N", 0.2338, 0.7734, 0.5094], ["O", 0.0892, 0.0792, 0.2594], ["N", 0.9251, 0.787, 0.5515], ["N", 0.6221, 0.8626, 0.6229], ["Al", 0.3695, 0.4915, 0.5673], ["Al", 0.7691, 0.1195, 0.4957], ["O", 0.9305, 0.8478, 0.7091], ["Al", 0.5903, 0.6828, 0.6431], ["Al", 0.2064, 0.4505, 0.8233], ["O", 0.378, 0.2538, 0.2304], ["O", 0.7372, 0.446, 0.8211], ["H", 0.4959, 0.9859, 0.1902], ["H", 0.5443, 0.6121, 0.2338], ["H", 0.3323, 0.9404, 0.1973], ["H", 0.0769, 0.8157, 0.1973], ["H", 0.3018, 0.0172, 0.8744], ["H", 0.7601, 0.6858, 0.9257], ["H", 0.2028, 0.0636, 0.9068], ["H", 0.9581, 0.6721, 0.8886]]}, "structure_after_r2scan": {"lattice_angstrom": [[11.0, 0.0, 0.0], [-5.5, 9.526, 0.0], [0.0, 0.0, 25.371]], "sites_fractional": [["Mo", 0.0956, 0.6432, 0.0543], ["S", 0.7632, 0.3118, 0.9929], ["S", 0.7624, 0.3103, 0.1165], ["Mo", 0.2626, 0.9771, 0.0548], ["S", 0.9286, 0.6439, 0.9939], ["S", 0.9287, 0.6424, 0.1164], ["Mo", 0.0968, 0.1455, 0.0549], ["S", 0.7631, 0.8134, 0.9947], ["S", 0.7631, 0.8118, 0.1176], ["Mo", 0.263, 0.4783, 0.0543], ["S", 0.9304, 0.1452, 0.9931], ["S", 0.9314, 0.1459, 0.1167], ["Mo", 0.4297, 0.8104, 0.054], ["S", 0.0956, 0.4771, 0.9925], ["S", 0.0965, 0.4778, 0.1164], ["Mo", 0.4288, 0.3115, 0.0546], ["S", 0.0945, 0.9767, 0.994], ["S", 0.0968, 0.9788, 0.1167], ["Mo", 0.5961, 0.6452, 0.0555], ["S", 0.2626, 0.3111, 0.9927], ["S", 0.2631, 0.3126, 0.1164], ["Mo", 0.765, 0.9793, 0.0553], ["S", 0.431, 0.6446, 0.9926], ["S", 0.4284, 0.6445, 0.1164], ["Mo", 0.5965, 0.145, 0.0541], ["S", 0.2625, 0.8108, 0.9925], ["S", 0.2619, 0.8082, 0.1152], ["Mo", 0.7617, 0.4767, 0.055], ["S", 0.4281, 0.1434, 0.9933], ["S", 0.4302, 0.1465, 0.1152], ["Mo", 0.9288, 0.8107, 0.0557], ["S", 0.5951, 0.4784, 0.9939], ["S", 0.5951, 0.4772, 0.1169], ["Mo", 0.9296, 0.3114, 0.0548], ["S", 0.598, 0.9781, 0.9927], ["S", 0.5975, 0.9779, 0.1151], ["N", 0.4279, 0.9903, 0.2159], ["N", 0.2008, 0.8506, 0.7833], ["Al", 0.8166, 0.4246, 0.4994], ["O", 0.5355, 0.2503, 0.387], ["Al", 0.6527, 0.4399, 0.3944], ["Al", 0.7788, 0.4014, 0.2946], ["N", 0.6568, 0.7905, 0.3718], ["Al", 0.418, 0.9125, 0.2841], ["Al", 0.1539, 0.5842, 0.5324], ["O", 0.341, 0.0385, 0.7072], ["Al", 0.9554, 0.9696, 0.5456], ["O", 0.9583, 0.237, 0.4717], ["Al", 0.3178, 0.1617, 0.7407], ["Al", 0.4995, 0.6294, 0.4021], ["N", 0.887, 0.1987, 0.2531], ["Al", 0.8813, 0.6141, 0.8005], ["Al", 0.927, 0.1717, 0.4051], ["Al", 0.9574, 0.9865, 0.7466], ["O", 0.4241, 0.6454, 0.4618], ["Al", 0.0852, 0.1568, 0.8243], ["N", 0.3794, 0.9116, 0.6146], ["Al", 0.5301, 0.3817, 0.6571], ["O", 0.9898, 0.563, 0.5077], ["Al", 0.5774, 0.1557, 0.8565], ["Al", 0.2719, 0.6826, 0.3642], ["Al", 0.2163, 0.7455, 0.6344], ["Al", 0.7733, 0.2576, 0.607], ["Al", 0.6062, 0.9294, 0.3801], ["N", 0.9763, 0.5043, 0.2861], ["Al", 0.8342, 0.446, 0.6987], ["Al", 0.9506, 0.8253, 0.632], ["N", 0.601, 0.7815, 0.8148], ["N", 0.0845, 0.8037, 0.2364], ["N", 0.7641, 0.6703, 0.6383], ["Al", 0.755, 0.6363, 0.5661], ["O", 0.6517, 0.2553, 0.253], ["Al", 0.4017, 0.9783, 0.7715], ["O", 0.9417, 0.9812, 0.616], ["Al", 0.1651, 0.685, 0.8256], ["Al", 0.1817, 0.5384, 0.7304], ["N", 0.0183, 0.707, 0.854], ["O", 0.0726, 0.5086, 0.7892], ["Al", 0.0255, 0.357, 0.2873], ["O", 0.5951, 0.2947, 0.6156], ["O", 0.8958, 0.4148, 0.6391], ["Al", 0.6433, 0.4784, 0.868], ["N", 0.4608, 0.1922, 0.7908], ["O", 0.3928, 0.3633, 0.5277], ["Al", 0.057, 0.398, 0.6173], ["Al", 0.467, 0.166, 0.2452], ["N", 0.2921, 0.638, 0.8524], ["O", 0.2734, 0.138, 0.6102], ["Al", 0.9496, 0.6212, 0.3471], ["N", 0.3372, 0.5519, 0.3604], ["N", 0.536, 0.9511, 0.7294], ["N", 0.4426, 0.5033, 0.6366], ["Al", 0.8243, 0.0331, 0.6412], ["O", 0.7657, 0.2601, 0.3368], ["N", 0.6626, 0.4487, 0.71], ["O", 0.1943, 0.27, 0.4302], ["O", 0.1401, 0.5888, 0.6015], ["Al", 0.2826, 0.0044, 0.6412], ["Al", 0.7832, 0.6561, 0.7126], ["Al", 0.1321, 0.2858, 0.4956], ["Al", 0.2931, 0.1679, 0.5429], ["O", 0.2188, 0.6952, 0.701], ["O", 0.304, 0.2654, 0.3339], ["O", 0.1489, 0.4121, 0.6778], ["N", 0.248, 0.0569, 0.8705], ["N", 0.7579, 0.5191, 0.338], ["N", 0.1879, 0.4332, 0.5452], ["Al", 0.9341, 0.0706, 0.2587], ["Al", 0.3677, 0.1559, 0.3579], ["N", 0.3219, 0.5054, 0.758], ["O", 0.7956, 0.9763, 0.5248], ["Al", 0.6864, 0.2269, 0.3985], ["O", 0.7571, 0.2231, 0.8535], ["Al", 0.0112, 0.8872, 0.2774], ["O", 0.2473, 0.2985, 0.8496], ["N", 0.6872, 0.4688, 0.5254], ["N", 0.5201, 0.6667, 0.256], ["O", 0.9549, 0.0237, 0.4012], ["O", 0.5393, 0.2929, 0.8883], ["Al", 0.4602, 0.8019, 0.8474], ["O", 0.0296, 0.2815, 0.8196], ["Al", 0.58, 0.2685, 0.5462], ["N", 0.9578, 0.9565, 0.8239], ["Al", 0.5526, 0.5039, 0.4977], ["O", 0.3926, 0.0605, 0.3063], ["N", 0.1171, 0.8331, 0.648], ["N", 0.7236, 0.0893, 0.4211], ["Al", 0.5299, 0.94, 0.6532], ["Al", 0.1183, 0.6706, 0.2623], ["Al", 0.6373, 0.3374, 0.7669], ["O", 0.051, 0.863, 0.4547], ["Al", 0.3936, 0.9458, 0.5423], ["N", 0.5833, 0.6488, 0.5455], ["Al", 0.6392, 0.8635, 0.7467], ["N", 0.5986, 0.9611, 0.3055], ["N", 0.8171, 0.0194, 0.7206], ["Al", 0.1005, 0.7761, 0.7189], ["Al", 0.3914, 0.2641, 0.8463], ["Al", 0.8534, 0.8655, 0.3607], ["N", 0.7382, 0.6598, 0.8895], ["O", 0.7717, 0.6857, 0.7846], ["N", 0.1154, 0.1098, 0.5125], ["O", 0.9199, 0.2124, 0.6098], ["N", 0.4654, 0.9689, 0.844], ["Al", 0.7164, 0.1179, 0.7219], ["O", 0.5623, 0.5134, 0.4273], ["Al", 0.7189, 0.1429, 0.2823], ["O", 0.2362, 0.0366, 0.3989], ["N", 0.1152, 0.6803, 0.3859], ["O", 0.3731, 0.3018, 0.6994], ["Al", 0.6472, 0.8133, 0.2938], ["O", 0.7648, 0.3893, 0.4328], ["Al", 0.1012, 0.8995, 0.8323], ["Al", 0.1146, 0.0616, 0.4408], ["O", 0.6849, 0.1149, 0.6514], ["O", 0.1439, 0.1252, 0.7593], ["Al", 0.3923, 0.783, 0.4685], ["N", 0.2034, 0.3966, 0.2668], ["N", 0.9345, 0.6142, 0.732], ["N", 0.783, 0.293, 0.7468], ["N", 0.2921, 0.7225, 0.2897], ["Al", 0.89, 0.3177, 0.8077], ["Al", 0.2237, 0.3566, 0.3668], ["N", 0.4202, 0.1162, 0.522], ["Al", 0.2527, 0.2598, 0.2644], ["O", 0.4213, 0.8402, 0.4], ["N", 0.9866, 0.8125, 0.3447], ["Al", 0.5122, 0.5962, 0.7814], ["Al", 0.3449, 0.5742, 0.2837], ["Al", 0.0532, 0.7567, 0.5063], ["Al", 0.6262, 0.8362, 0.5492], ["Al", 0.3157, 0.4227, 0.6919], ["O", 0.5248, 0.9022, 0.5152], ["N", 0.8399, 0.8959, 0.2846], ["O", 0.5084, 0.461, 0.8238], ["O", 0.0356, 0.2943, 0.356], ["Al", 0.123, 0.8481, 0.3946], ["N", 0.7428, 0.2469, 0.5342], ["Al", 0.7715, 0.7931, 0.838], ["O", 0.6027, 0.6963, 0.7176], ["N", 0.245, 0.776, 0.5098], ["O", 0.0988, 0.0818, 0.2598], ["N", 0.9369, 0.7887, 0.5519], ["N", 0.6341, 0.8641, 0.6231], ["Al", 0.38, 0.4929, 0.5678], ["Al", 0.7799, 0.1213, 0.4956], ["O", 0.9427, 0.8489, 0.7094], ["Al", 0.6025, 0.6848, 0.6435], ["Al", 0.2199, 0.4508, 0.8242], ["O", 0.386, 0.2571, 0.2294], ["O", 0.7492, 0.4482, 0.8216], ["H", 0.4918, 0.9833, 0.1887], ["H", 0.5566, 0.6089, 0.2379], ["H", 0.3289, 0.9395, 0.2007], ["H", 0.0933, 0.826, 0.1975], ["H", 0.3158, 0.0171, 0.8745], ["H", 0.7904, 0.6889, 0.9239], ["H", 0.2167, 0.0629, 0.9078], ["H", 0.9687, 0.6713, 0.8891]]}, "definitions": "The barrier for holes is the channel's valence edge less the insulator's, and that for electrons is the insulator's conduction edge less the channel's. By our own rule, the glass's valence edge passes over one filled level for every 20 anions, which in oxides usually puts it 0.2 to 0.7 eV under the highest, and with nitrogen can put it further. Its conduction edge passes over up to as many empty levels that are spread over fewer than ten atoms.", "run_times": ["r²SCAN and HSE06 on the channel in our DFT code, 2 runs (3 to 12 atoms): 8 to 30 s each on 16 vCPUs (AMD EPYC, Intel Xeon).", "melt, quench and vibrations of the glass with PET-MAD, 6 runs (132 atoms): 2,852 to 2,933 s each on 4 vCPUs (AMD EPYC).", "r²SCAN relaxation of the glass in our DFT code, 6 runs (132 atoms): 133 to 817 s each on 16 vCPUs (AMD EPYC, Intel Xeon).", "levels of the glass in our DFT code, once with HSE06 and twice with dielectric-dependent PBE0, 6 runs (132 atoms): 118 to 254 s each on 16 vCPUs (AMD EPYC, Intel Xeon).", "melt and quench of the film with PET-MAD, 16 runs (163 atoms): 1,127 to 2,850 s each on 4 vCPUs (AMD EPYC, Intel Xeon).", "relaxation of the sheet on the film with PET-MAD and D3, 16 runs (199 atoms): 356 to 459 s each on 4 vCPUs (Intel Xeon).", "r²SCAN+rVV10 relaxation of the stack in our DFT code, 16 runs (199 atoms): 49 to 370 s each on 16 vCPUs (AMD EPYC, Intel Xeon)."]}